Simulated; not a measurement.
{"material": "P2₁/c Pt₅Se₄(001) on Pnma Pd₃B(001)", "family": "joints between two conductors", "design": {"substrate": "Pd3B", "film": "Pt5Se4", "fit": 1}, "method": "One abrupt interface between two stoichiometric slabs in vacuum, at 0 K, with the film strained to the substrate. Indices are on the axes of each space group's standard setting. Each crystal was relaxed beforehand in r²SCAN+rVV10 in VASP. The learned potential PET-MAD ranked its faces and endings, and with D3 chose the arrangement, and but for magnetic metals and some other magnets set the film's thinning and inner displacements and each slab's far face, which DFT holds as they are. r²SCAN+rVV10 in our DFT code (PAW, 480 eV, dipole correction) relaxed up to 6 Å on each side of the interface, and the same atoms of each slab alone, for up to three pairs of endings. The values are those of the pair with the highest work of separation less the cost of its two cuts, which is the potential's less what the bare slabs gain in DFT.", "check_against_measurements": {"summary": "The works were compared with published values for 30 pairs. The 6 pairs of solid elements, whose values rest on estimated surface energies, were 0.27 J/m² off (root mean square), but the 24 of a metal on a carbide, nitride or boride, mostly measured as liquid drops and then raised by 28% (the median by which the solid metals' calculated surface energies exceed their liquids' measured surface tensions), were 1.3 J/m² too high on average, and their differences hardly beat predicting none (1.15 against 1.26 J/m²). The work functions of 41 faces, nearly all of elements, were 0.31 eV off, and 0.11 eV too low on average. Works between other compounds, and the distance, are unchecked. About a fifth of the library was added after this comparison: most of its magnets, ordered alloys and semimetals, every crystal of over 24 atoms, and those with Pr, Nd or a noble gas.", "properties": {"work of separation": {"bar": "missed, with an error in a change of 1.18 J/m², against a bar of 0.45 and 1.44 for predicting no change", "least_change_taken_as_resolved": "1.45 J/m²"}, "contact potential": {"bar": "missed, with an error in a change of 0.41 eV, against a bar of 0.30 and 0.82 for predicting no change", "least_change_taken_as_resolved": "0.45 eV"}}}, "warnings": ["Nothing tests how far the two crystals would react in time, or whether this interface could be grown. Other faces, endings or oxygen contents can give very different values."], "substrate": {"formula": "Pd3B", "space_group": "Pnma", "lattice_lengths_A": [5.474, 7.608, 4.852], "face": "(001)", "cells_in_the_ending": 1, "outer_planes_before_relaxing": "B, Pd₃ at 0.5 Å, Pd₃ at 1.3 Å, B at 1.8 Å", "on_the_relaxed_bare_face": "each element's outermost atom lies at a depth of 0.0 Å for Pd and 0.1 Å for B", "bare_work_function_eV": 4.99}, "film": {"formula": "Pt5Se4", "space_group": "P2_1/c", "lattice_lengths_A": [6.603, 4.636, 11.174], "face": "(001)", "cells_in_the_ending": 1, "outer_planes_before_relaxing": "Pt, Se₂ at 0.3 Å, Pt₃ at 1.9 Å", "on_the_relaxed_bare_face": "each element's outermost atom lies at a depth of 0.0 Å for Pt and 0.0 Å for Se", "note": "The lattice lengths are the unstrained crystal's, and the bare levels the strained film's.", "bare_work_function_eV": 5.4}, "fit": "4 cells of Pt₅Se₄(001) on 3 of Pd₃B(001), with [010] along [110], in 124.9 Å² and 228 atoms; the film is strained by +1.8% and +0.2% in the plane and −1.0% along its normal", "values": {"work_of_separation_J_per_m2": 1.75, "shortest_distance_across_A": 2.15, "contact_potential_eV": 0.41}, "standard_errors": {}, "definitions": {"work_of_separation_J_per_m2": "The energy to part the interface into two relaxed slabs, with the film still strained.", "shortest_distance_across_A": "The shortest distance between an atom of the substrate and one of the film.", "contact_potential_eV": "The film's work function less the substrate's, on the bare faces that join."}, "search": ["the learned potential PET-MAD, with D3's dispersion, relaxed 32 placings, and has a work of separation of 1.92 J/m² for this one", "Pd₃B ends, before relaxing and in one cell of its face, in B, Pd₃ at 0.5 Å, Pd₃ at 1.3 Å, B at 1.8 Å", "Pt₅Se₄ ends, before relaxing and in one cell of its face, in Pt, Se₂ at 0.3 Å, Pt₃ at 1.9 Å"], "other_endings": [], "bonding": "shortest distance across 2.15 Å (Pt–B, the film's atom first); contacts within 1.17 times their covalent radii and 0.7 Å of both atoms' shortest: Pt–B 0.8 per nm² at 2.15 Å, Se–Pd 9.6 per nm² at 2.55–2.86 Å, Pt–Pd 8.0 per nm² at 2.65–3.13 Å", "structure": {"cell_A": [[5.474, 7.608, 0.0], [-10.947, 7.608, 0.0], [0.0, 0.0, 40.32]], "symbols": "B Pd Pd Pd Pd Pd Pd B B Pd Pd Pd Pd Pd Pd B B Pd Pd Pd Pd Pd Pd B B Pd Pd Pd Pd Pd Pd B B Pd Pd Pd Pd Pd Pd B B Pd Pd Pd Pd Pd Pd B B Pd Pd Pd Pd Pd Pd B B Pd Pd Pd Pd Pd Pd B B Pd Pd Pd Pd Pd Pd B B Pd Pd Pd Pd Pd Pd B B Pd Pd Pd Pd Pd Pd B B Pd Pd Pd Pd Pd Pd B B Pd Pd Pd Pd Pd Pd B B Pd Pd Pd Pd Pd Pd B B Pd Pd Pd Pd Pd Pd B Pt Se Se Pt Pt Pt Se Se Pt Pt Se Se Pt Pt Pt Se Se Pt Pt Se Se Pt Pt Pt Se Se Pt Pt Se Se Pt Pt Pt Se Se Pt Pt Se Se Pt Pt Pt Se Se Pt Pt Se Se Pt Pt Pt Se Se Pt Pt Se Se Pt Pt Pt Se Se Pt Pt Se Se Pt Pt Pt Se Se Pt Pt Se Se Pt Pt Pt Se Se Pt Pt Se Se Pt Pt Pt Se Se Pt Pt Se Se Pt Pt Pt Se Se Pt Pt Se Se Pt Pt Pt Se Se Pt", "substrate_atoms": 120, "positions_from_the_learned_potential_A": [[-5.07, 13.32, 6.93], [-2.5, 9.51, 6.86], [-6.51, 7.11, 6.86], [-1.04, 11.91, 6.86], [-9.2, 7.1, 7.49], [-3.73, 11.92, 7.49], [-5.25, 9.51, 7.66], [-7.67, 5.71, 8.06], [-3.4, 9.51, 8.68], [-5.72, 5.7, 9.17], [-1.78, 8.16, 9.28], [-1.78, 10.86, 9.28], [-4.51, 8.14, 9.99], [-4.51, 10.87, 9.99], [-2.96, 13.31, 10.05], [-0.61, 9.51, 10.51], [-4.87, 13.32, 11.15], [-2.53, 9.51, 11.59], [-6.46, 7.07, 11.68], [-0.98, 11.95, 11.68], [-9.18, 7.07, 12.4], [-3.71, 11.95, 12.4], [-5.27, 9.51, 12.47], [-7.6, 5.7, 12.91], [-3.34, 9.57, 13.57], [-5.72, 5.71, 14.03], [-1.79, 8.2, 14.12], [-1.79, 10.91, 14.19], [-4.5, 8.19, 14.8], [-4.57, 10.87, 14.78], [-3.0, 13.36, 14.92], [-0.67, 9.54, 15.47], [-4.95, 13.28, 15.92], [-2.43, 9.5, 16.62], [-6.32, 7.02, 16.62], [-0.89, 11.84, 16.77], [-9.13, 7.07, 17.41], [-3.79, 11.92, 17.13], [-5.18, 9.47, 17.33], [-7.77, 5.66, 16.91], [0.41, 5.71, 6.93], [-7.98, 9.51, 6.86], [4.43, 7.11, 6.86], [-6.51, 11.91, 6.86], [1.75, 7.1, 7.49], [1.75, 4.31, 7.49], [0.22, 1.9, 7.66], [3.28, 5.71, 8.06], [-8.88, 9.51, 8.68], [-5.72, 13.31, 9.17], [-7.26, 8.16, 9.28], [-7.26, 10.86, 9.28], [-9.98, 8.14, 9.99], [0.97, 3.27, 9.99], [2.51, 5.7, 10.05], [-6.08, 9.51, 10.51], [0.6, 5.71, 11.15], [-8.0, 9.51, 11.59], [4.49, 7.07, 11.68], [-6.46, 11.95, 11.68], [1.75, 7.08, 12.38], [1.75, 4.34, 12.39], [0.21, 1.89, 12.48], [3.32, 5.7, 12.88], [-8.8, 9.49, 13.57], [-5.7, 13.32, 13.98], [-7.22, 8.13, 14.11], [-7.26, 10.86, 14.13], [-9.96, 8.15, 14.83], [0.94, 3.24, 14.8], [2.55, 5.7, 14.84], [-6.11, 9.48, 15.43], [0.61, 5.51, 15.87], [-7.91, 9.45, 16.46], [4.54, 7.06, 16.54], [-6.45, 11.94, 16.67], [1.64, 7.02, 17.03], [1.86, 4.29, 17.15], [0.33, 1.77, 17.29], [3.26, 5.8, 17.55], [-5.07, 5.71, 6.93], [-2.5, 1.9, 6.86], [-1.04, 7.11, 6.86], [-1.04, 4.3, 6.86], [-3.72, 7.1, 7.49], [-3.73, 4.31, 7.49], [0.22, 9.51, 7.66], [-2.19, 5.71, 8.06], [2.07, 9.51, 8.68], [-0.24, 5.7, 9.17], [3.69, 8.16, 9.28], [-1.78, 3.25, 9.28], [0.97, 8.14, 9.99], [-4.51, 3.27, 9.99], [-2.96, 5.7, 10.05], [-0.61, 1.9, 10.51], [-4.87, 5.71, 11.15], [-2.53, 1.9, 11.59], [-0.98, 7.07, 11.68], [-0.98, 4.35, 11.68], [-3.73, 7.07, 12.39], [-3.73, 4.33, 12.4], [0.2, 9.55, 12.48], [-2.14, 5.7, 12.83], [2.13, 9.57, 13.57], [-0.23, 5.71, 13.97], [3.7, 8.16, 14.09], [-1.77, 3.26, 14.14], [0.94, 8.21, 14.74], [-4.52, 3.29, 14.89], [-2.99, 5.67, 14.81], [-0.65, 1.88, 15.43], [-4.87, 5.53, 15.97], [-2.45, 1.83, 16.49], [-0.94, 7.0, 16.47], [-0.85, 4.18, 16.7], [-3.64, 7.01, 17.09], [-3.64, 4.2, 17.44], [0.29, 9.38, 17.32], [-2.28, 5.55, 16.78], [2.32, 6.03, 33.46], [-0.11, 6.02, 33.46], [-8.92, 9.84, 33.36], [-0.4, 4.18, 31.79], [2.3, 4.08, 31.75], [-5.93, 11.74, 31.83], [2.57, 6.05, 30.24], [-6.22, 9.85, 30.24], [-8.66, 9.81, 29.93], [0.91, 6.01, 28.26], [-5.39, 12.09, 27.95], [1.74, 3.74, 27.87], [-0.91, 5.4, 26.41], [2.73, 6.68, 26.39], [-7.31, 11.77, 26.36], [0.98, 5.82, 24.9], [-8.3, 8.88, 24.83], [1.82, 3.56, 24.51], [0.47, 7.37, 22.86], [-7.46, 11.11, 22.56], [0.15, 3.54, 22.54], [-7.78, 9.21, 21.01], [0.42, 5.46, 21.03], [3.13, 5.38, 21.0], [0.72, 7.33, 19.44], [-8.14, 11.11, 19.39], [0.33, 3.53, 19.26], [-3.15, 9.84, 33.46], [-5.58, 9.82, 33.46], [-3.45, 6.04, 33.36], [-5.88, 7.99, 31.79], [-3.17, 7.88, 31.75], [-0.45, 7.93, 31.83], [-2.9, 9.85, 30.24], [-0.75, 6.04, 30.24], [-3.19, 6.01, 29.93], [-4.56, 9.81, 28.26], [0.08, 8.29, 27.95], [-3.73, 7.55, 27.87], [-6.39, 9.2, 26.41], [-2.74, 10.49, 26.39], [-1.84, 7.97, 26.36], [-4.49, 9.62, 24.9], [-2.83, 5.08, 24.83], [-3.66, 7.36, 24.51], [-5.01, 11.16, 22.86], [-1.98, 7.34, 22.56], [-5.32, 7.31, 22.52], [-2.31, 5.45, 20.99], [-5.05, 9.25, 21.05], [-2.35, 9.23, 21.0], [-4.79, 11.09, 19.41], [-2.65, 7.38, 19.39], [-5.15, 7.39, 19.22], [-0.42, 2.23, 33.46], [-2.84, 2.21, 33.46], [-6.18, 13.65, 33.36], [2.33, 7.99, 31.79], [5.04, 7.88, 31.75], [-8.66, 7.93, 31.83], [-0.16, 2.24, 30.24], [-3.49, 13.65, 30.24], [-5.93, 13.62, 29.93], [-1.83, 2.21, 28.26], [-8.13, 8.29, 27.95], [4.48, 7.55, 27.87], [1.83, 9.2, 26.41], [-0.01, 2.88, 26.39], [-10.05, 7.97, 26.36], [-1.75, 2.01, 24.9], [-5.57, 12.69, 24.83], [4.56, 7.36, 24.51], [-2.3, 3.56, 22.86], [-10.2, 7.31, 22.54], [2.91, 7.32, 22.5], [-5.03, 13.04, 20.96], [-2.32, 1.64, 21.01], [0.37, 1.62, 21.03], [-2.1, 3.54, 19.46], [-5.33, 15.03, 19.33], [3.22, 7.23, 19.15], [-5.89, 6.03, 33.46], [-8.32, 6.02, 33.46], [-0.71, 9.84, 33.36], [-3.14, 11.79, 31.79], [-0.44, 11.68, 31.75], [-3.19, 4.13, 31.83], [-5.64, 6.05, 30.24], [1.99, 9.85, 30.24], [-0.45, 9.81, 29.93], [-7.3, 6.01, 28.26], [-2.65, 4.49, 27.95], [-1.0, 11.35, 27.87], [-3.65, 13.01, 26.41], [-5.48, 6.68, 26.39], [-4.57, 4.17, 26.36], [-7.23, 5.82, 24.9], [-0.09, 8.88, 24.83], [-0.92, 11.16, 24.51], [-7.76, 7.33, 22.87], [-4.73, 3.53, 22.53], [-2.57, 11.13, 22.53], [0.46, 9.24, 20.97], [-7.79, 5.42, 21.0], [-5.09, 5.43, 20.96], [-7.56, 7.32, 19.47], [0.09, 11.15, 19.29], [-2.33, 11.08, 19.19]], "relaxed_positions_A": [[-5.07, 13.32, 6.93], [-2.5, 9.51, 6.86], [-6.51, 7.11, 6.86], [-1.04, 11.91, 6.86], [-9.2, 7.1, 7.49], [-3.73, 11.92, 7.49], [-5.25, 9.51, 7.66], [-7.67, 5.71, 8.06], [-3.4, 9.51, 8.68], [-5.72, 5.7, 9.17], [-1.78, 8.16, 9.28], [-1.78, 10.86, 9.28], [-4.51, 8.14, 9.99], [-4.51, 10.87, 9.99], [-2.96, 13.31, 10.05], [-0.61, 9.51, 10.51], [-4.87, 13.32, 11.15], [-2.53, 9.51, 11.59], [-6.46, 7.07, 11.68], [-0.98, 11.95, 11.68], [-9.19, 7.06, 12.4], [-3.71, 11.96, 12.41], [-5.27, 9.51, 12.47], [-7.59, 5.71, 12.93], [-3.34, 9.55, 13.56], [-5.7, 5.71, 14.03], [-1.77, 8.19, 14.09], [-1.77, 10.9, 14.17], [-4.5, 8.18, 14.8], [-4.53, 10.86, 14.8], [-2.97, 13.33, 14.93], [-0.67, 9.52, 15.43], [-4.91, 13.35, 15.97], [-2.48, 9.49, 16.52], [-6.36, 7.02, 16.57], [-0.89, 11.84, 16.74], [-9.12, 7.07, 17.38], [-3.84, 11.92, 17.17], [-5.23, 9.48, 17.34], [-7.78, 5.62, 16.96], [0.41, 5.71, 6.93], [-7.98, 9.51, 6.86], [4.43, 7.11, 6.86], [-6.51, 11.91, 6.86], [1.75, 7.1, 7.49], [1.75, 4.31, 7.49], [0.22, 1.9, 7.66], [3.28, 5.71, 8.06], [-8.88, 9.51, 8.68], [-5.72, 13.31, 9.17], [-7.26, 8.16, 9.28], [-7.26, 10.86, 9.28], [-9.98, 8.14, 9.99], [0.97, 3.27, 9.99], [2.51, 5.7, 10.05], [-6.08, 9.51, 10.51], [0.6, 5.71, 11.15], [-8.0, 9.51, 11.59], [4.49, 7.07, 11.68], [-6.46, 11.95, 11.68], [1.76, 7.07, 12.39], [1.75, 4.34, 12.4], [0.21, 1.89, 12.49], [3.35, 5.7, 12.91], [-8.81, 9.51, 13.57], [-5.68, 13.32, 14.0], [-7.22, 8.14, 14.1], [-7.24, 10.87, 14.11], [-9.94, 8.14, 14.84], [0.96, 3.23, 14.83], [2.55, 5.71, 14.87], [-6.1, 9.49, 15.42], [0.62, 5.5, 15.89], [-7.92, 9.47, 16.44], [4.52, 7.08, 16.52], [-6.47, 11.97, 16.6], [1.59, 7.02, 17.07], [1.87, 4.29, 17.19], [0.31, 1.78, 17.3], [3.25, 5.83, 17.53], [-5.07, 5.71, 6.93], [-2.5, 1.9, 6.86], [-1.04, 7.11, 6.86], [-1.04, 4.3, 6.86], [-3.72, 7.1, 7.49], [-3.73, 4.31, 7.49], [0.22, 9.51, 7.66], [-2.19, 5.71, 8.06], [2.07, 9.51, 8.68], [-0.24, 5.7, 9.17], [3.69, 8.16, 9.28], [-1.78, 3.25, 9.28], [0.97, 8.14, 9.99], [-4.51, 3.27, 9.99], [-2.96, 5.7, 10.05], [-0.61, 1.9, 10.51], [-4.87, 5.71, 11.15], [-2.53, 1.9, 11.59], [-0.98, 7.07, 11.68], [-0.98, 4.35, 11.68], [-3.73, 7.06, 12.4], [-3.73, 4.33, 12.4], [0.2, 9.54, 12.48], [-2.12, 5.7, 12.85], [2.13, 9.56, 13.57], [-0.22, 5.71, 13.98], [3.71, 8.16, 14.08], [-1.75, 3.26, 14.14], [0.96, 8.2, 14.75], [-4.5, 3.28, 14.89], [-2.98, 5.67, 14.83], [-0.65, 1.86, 15.44], [-4.84, 5.51, 15.98], [-2.49, 1.84, 16.46], [-0.97, 7.0, 16.44], [-0.86, 4.19, 16.69], [-3.67, 7.0, 17.09], [-3.66, 4.2, 17.48], [0.23, 9.38, 17.3], [-2.31, 5.54, 16.8], [2.31, 6.03, 33.52], [-0.12, 6.01, 33.52], [-8.93, 9.84, 33.42], [-0.41, 4.18, 31.85], [2.29, 4.07, 31.81], [-5.94, 11.73, 31.89], [2.56, 6.04, 30.3], [-6.23, 9.84, 30.3], [-8.67, 9.81, 29.99], [0.9, 6.0, 28.32], [-5.4, 12.09, 28.01], [1.73, 3.74, 27.93], [-0.92, 5.39, 26.47], [2.72, 6.68, 26.45], [-7.32, 11.77, 26.42], [0.97, 5.81, 24.96], [-8.31, 8.88, 24.89], [1.81, 3.55, 24.57], [0.45, 7.37, 22.92], [-7.47, 11.15, 22.59], [0.14, 3.55, 22.59], [-7.78, 9.23, 21.07], [0.44, 5.46, 21.08], [3.13, 5.4, 21.03], [0.71, 7.33, 19.5], [-8.16, 11.11, 19.42], [0.32, 3.52, 19.31], [-3.17, 9.83, 33.52], [-5.59, 9.82, 33.52], [-3.46, 6.04, 33.42], [-5.89, 7.98, 31.85], [-3.18, 7.88, 31.81], [-0.46, 7.93, 31.89], [-2.91, 9.85, 30.3], [-0.76, 6.04, 30.3], [-3.2, 6.0, 29.99], [-4.57, 9.81, 28.32], [0.07, 8.28, 28.01], [-3.74, 7.54, 27.93], [-6.4, 9.2, 26.47], [-2.75, 10.48, 26.45], [-1.85, 7.96, 26.42], [-4.5, 9.62, 24.96], [-2.84, 5.07, 24.89], [-3.67, 7.35, 24.57], [-5.04, 11.17, 22.91], [-1.99, 7.37, 22.59], [-5.33, 7.31, 22.58], [-2.3, 5.46, 21.04], [-5.04, 9.24, 21.1], [-2.35, 9.25, 21.05], [-4.78, 11.08, 19.48], [-2.66, 7.4, 19.42], [-5.15, 7.38, 19.27], [-0.43, 2.23, 33.52], [-2.85, 2.21, 33.52], [-6.2, 13.64, 33.42], [2.32, 7.98, 31.85], [5.03, 7.88, 31.81], [-8.67, 7.93, 31.89], [-0.17, 2.24, 30.3], [-3.5, 13.64, 30.3], [-5.94, 13.61, 29.99], [-1.84, 2.2, 28.32], [-8.14, 8.28, 28.01], [4.47, 7.54, 27.93], [1.82, 9.2, 26.47], [-0.02, 2.87, 26.45], [-10.06, 7.96, 26.42], [-1.76, 2.01, 24.96], [-5.58, 12.68, 24.89], [4.55, 7.35, 24.57], [-2.31, 3.56, 22.9], [-10.21, 7.33, 22.58], [2.89, 7.31, 22.57], [-5.02, 13.05, 21.01], [-2.32, 1.6, 21.06], [0.37, 1.62, 21.07], [-2.09, 3.52, 19.52], [-5.33, 15.04, 19.37], [3.22, 7.24, 19.15], [-5.9, 6.03, 33.52], [-8.33, 6.01, 33.52], [-0.72, 9.84, 33.42], [-3.15, 11.79, 31.85], [-0.45, 11.68, 31.81], [-3.2, 4.12, 31.89], [-5.65, 6.04, 30.3], [1.98, 9.84, 30.3], [-0.46, 9.81, 29.99], [-7.31, 6.0, 28.32], [-2.66, 4.48, 28.01], [-1.01, 11.35, 27.93], [-3.66, 13.0, 26.47], [-5.49, 6.68, 26.45], [-4.58, 4.16, 26.42], [-7.24, 5.81, 24.96], [-0.1, 8.88, 24.89], [-0.93, 11.16, 24.57], [-7.77, 7.33, 22.92], [-4.74, 3.56, 22.58], [-2.59, 11.15, 22.59], [0.47, 9.25, 21.03], [-7.78, 5.43, 21.05], [-5.09, 5.43, 21.01], [-7.55, 7.33, 19.53], [0.07, 11.13, 19.34], [-2.33, 11.08, 19.21]], "largest_force_eV_per_A": 0.015}, "run_times": ["structure search with the learned potential PET-MAD and D3 (228 atoms): 390 s on 16 vCPUs (Intel Xeon).", "r²SCAN+rVV10 relaxation of a slab in our DFT code, 3 runs (108 to 228 atoms): 132 to 1,545 s each on 16 vCPUs (Intel Xeon).", "r²SCAN+rVV10 single point of a slab in our DFT code (228 atoms): 566 s on 60 vCPUs (Intel Xeon).", "r²SCAN+rVV10 single point of a slab in our DFT code, 2 runs (108 to 120 atoms): 259 to 260 s each on 16 vCPUs (AMD EPYC, Intel Xeon)."]}